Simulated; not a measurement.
{"formula": "C6H4Br2O", "space_group": "P2_1/c", "property": "spin–orbit splittings at the band edges", "method": {"name": "r²SCAN with spin–orbit coupling", "program": "dft", "known_error": "In our tests on 11 semiconductors with no atom heavier than tellurium, r²SCAN's split-off energies were typically 5% under the measured ones (in Carrier and Wei, arXiv:cond-mat/0403409), while its gaps are usually too narrow, and its spin splittings have had only one test against measurement (Sakano et al., arXiv:1205.3005)."}, "notes": ["The bands, and so the gap, were made self-consistent with spin–orbit coupling, with no atom moved.", "The crystal has an inversion, which with time reversal keeps every level twofold, so no band's spins are split.", "Coordinates of k are in the reciprocal axes of the conventional cell.", "The remaining notes are on the crystal's structure and ground state.", "In a crystal of molecules, the gap in r²SCAN+rVV10 was typically 35 to 45% narrower than by G₀W₀ in our tests."], "values": {"r²SCAN_gap_without_the_coupling_eV": 3.86, "r²SCAN_gap_with_the_coupling_eV": 3.86, "valence_top_at": "near k = (0, 0.25, 0)", "conduction_bottom_at": "Γ", "valence_spin_splitting_meV": 0, "valence_spin_splitting_coefficient_α_eV_Å": 0, "conduction_spin_splitting_meV": 0, "conduction_spin_splitting_coefficient_α_eV_Å": 0}, "structure": {"cell": {"a": 11.049, "b": 4.192, "c": 14.47, "beta": 92.24}, "sites": [["C", "4e", 0.1251, 0.0657, 0.101], ["C", "4e", 0.1557, 0.6088, 0.6804], ["C", "4e", 0.2106, 0.0903, 0.0339], ["C", "4e", 0.2688, 0.7523, 0.6934], ["C", "4e", 0.324, 0.5497, 0.5431], ["C", "4e", 0.3507, 0.7186, 0.6239], ["H", "4e", 0.0123, 0.0238, 0.2442], ["H", "4e", 0.0366, 0.1749, 0.0916], ["H", "4e", 0.2906, 0.6135, 0.2558], ["H", "4e", 0.3888, 0.5286, 0.4894], ["O", "4e", 0.0743, 0.6465, 0.7488], ["Br", "4e", 0.1691, 0.184, 0.4232], ["Br", "4e", 0.493, 0.0982, 0.3611]], "relaxed_in": "r²SCAN+rVV10", "starting_structure": "a measured one from the Crystallography Open Database"}, "ground_state": {"method": "r²SCAN+rVV10", "program": "dft", "energy_above_hull_meV_per_atom": 237, "magnetic_order": "none"}, "notes_on_the_results": {"notes": ["Without the coupling, neither edge is a threefold level that lies clear of the other bands, so no split-off energy is given."]}, "run_times": {"this_property": ["r²SCAN single point, 2 runs (52 atoms): 9 s (16 k-points) and 11 s (60 k-points) on 16 vCPUs (AMD EPYC).", "r²SCAN single point with band energies, 3 runs (52 atoms, 16 k-points): from 9 s (bands at 9 k-points) to 26 s (bands at 14 k-points) on 16 vCPUs, summing to 53 s.", "r²SCAN+SOC single point with band energies (52 atoms, 16 k-points, with a search for the band edges over many further k-points): 38 s on 16 vCPUs (Intel Xeon).", "Together these used 30 vCPU-minutes."]}}